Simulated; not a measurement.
{"formula": "IrS2", "space_group": "Pnma", "property": "Bader charges", "method": {"name": "r²SCAN, with Bader's analysis of the density", "program": "our DFT code", "known_error": "In our tests on over 100 crystals, our DFT code's and VASP's mean charges of an element differed by 0.01 e in the median, and by about 0.3 e at most, in perchlorates, where our DFT code's match a calculation with all the electrons."}, "notes": ["Sites are numbered by element in the order of the structure's list, and are given only where an element's atoms differ by 0.05 e or more.", "A Bader charge is not an oxidation state: in a salt it's usually smaller, and in an alloy it also counts how the atoms share the space.", "Our own script averages the atoms' charges, and gives any maximum of the density on a bond between two like atoms of a non-metal or metalloid to those atoms.", "The values leave out spin–orbit coupling."], "caution": "The crystal's structure or ground state is in some doubt; see the notes after the results.", "structure": {"cell": {"a": 19.947, "b": 3.58, "c": 5.655}, "sites": [["Ir", "4c", 0.0773, 0.25, 0.0733], ["Ir", "4c", 0.3039, 0.25, 0.0588], ["S", "4c", 0.1236, 0.25, 0.4531], ["S", "4c", 0.2633, 0.25, 0.6793], ["S", "4c", 0.3591, 0.25, 0.4366], ["S", "4c", 0.4914, 0.25, 0.7232]], "relaxed_in": "r²SCAN", "starting_structure": "a measured one from the Crystallography Open Database"}, "values": {"mean_charges_e": {"Ir": 0.6, "S": -0.3}, "charges_of_unlike_sites_e": {"S1": -0.38, "S2": -0.24, "S3": -0.23, "S4": -0.34}, "mean_basin_volumes_Å3": {"Ir": 15.5, "S": 17.5}}, "ground_state": {"method": "r²SCAN", "program": "our DFT code", "energy_above_hull_meV_per_atom": 0, "magnetic_order": "none"}, "notes_on_the_results": {"notes": ["The remaining notes are on the crystal's structure and ground state.", "Only estimates put some other structures of this formula higher, so one may still be lower. They rest partly on stored DFT results in our DFT code's r²SCAN, and partly on a structure that a learned potential relaxed, and DFT didn't.", "At its size, the gap in r²SCAN is typically 20 to 40% too narrow, by our tests, and can be under half the real one."]}, "run_times": {"this_property": ["Our DFT code, r²SCAN single point with Bader charges (24 atoms, 96 k-points): 22 s on 16 vCPUs (AMD EPYC)."]}}